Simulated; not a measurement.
{"material": "amorphous Zn₅₇Sn₂₉Mg₁₄ oxide", "family": "amorphous oxide semiconductors", "design": {"base": "Zn", "second": "Sn", "second_percent": 29, "third": "Mg", "third_percent": 14, "fourth": null, "fourth_percent": 0}, "nominal_atomic_percent": {"Mg": 6.11, "O": 56.33, "Sn": 12.66, "Zn": 24.89}, "method": "One cell of this glass, which learned potentials quenched from the melt and DFT then relaxed. One cell's values scatter about the glass's. Springs kept the hot anions from pairing. So fast a quench leaves more disorder than a real glass has, and the composition may really crystallise or unmix. VASP then calculated the cells in r²SCAN+rVV10 at one k-point, without spin. A cell counts as relaxed if no force is over 0.15 eV/Å. A learned potential proposes how the ions follow a strain or a field, and directions in which it slides are pinned. That can leave one cell's modulus a fifth too high. The moduli are Voigt's averages, an upper bound. Neighbours are counted within 1.32 times the cation's usual distance to its three nearest anions, and their means are over the cations. The mean bond length averages each kind of bond's median. The formation energy is from the elements' crystals and molecules, whose runs had their own cutoff and k-meshes, with no correction. The electrons' responses are plain r²SCAN's. ε∞ is from our DFT code, by perturbation theory on a 3×3×3 mesh, with the cells as VASP had relaxed them. The ions' part of κ is VASP's, with Born charges from a finite field at one k-point. The spectrum is VASP's, of independent electrons on a 3×3×3 mesh, with the empty bands raised by HSE06's shift. Tauc's line is fitted where α is 30,000 to 200,000 per cm, and no gap is given where it ends well below the cells' lowest transitions. The index is at 633 nm, from our DFT code's ε∞, with that spectrum's dispersion.", "check_against_measurements": {"summary": "Against measurements on dense films and bulk glasses of oxides and oxynitrides, this method's mean error, and its root-mean-square error in a change, were: density 1% low and 5% (45 cases); Young's modulus 18% low and 21% (29 cases); index 1% high and 3% (34 cases); dielectric constant κ 3% low and 37% (76 cases); Tauc gap 13% low and 23% (31 cases, and 1 with no value). Over amorphous materials of all sorts, they were 1% high and 2% for 50 bond lengths, and 1% high and 13% for 53 coordination numbers. No formation energy or thermal conductivity was compared. Those cases had ε∞ from VASP's finite field at one k-point, so the index and κ with our DFT code's ε∞ haven't been compared with measurements.", "properties": {"density": {"bar": "met", "least_change_taken_as_resolved": "12%"}, "Young's modulus": {"bar": "missed, with an error in a change of 21% (23% among films), against a bar of 11% and 64% for predicting no change", "least_change_taken_as_resolved": "26%"}, "refractive index": {"bar": "missed, with an error in a change of 4.1% among films, against a bar of 3.5% and 19% for predicting no change", "least_change_taken_as_resolved": "7%"}, "dielectric constant κ": {"bar": "missed, with an error in a change of 37% (45% among films), against a bar of 15% and 90% for predicting no change", "least_change_taken_as_resolved": "57%"}, "mean bond length": {"bar": "missed, with an error in a change of 2.7% among films, against a bar of 2% and 22% for predicting no change", "least_change_taken_as_resolved": "4%"}, "mean coordination number": {"bar": "missed, with an error in a change of 13% (15% among films), against a bar of 10% and 69% for predicting no change", "least_change_taken_as_resolved": "17%"}}}, "atoms_in_the_cell": {"Mg": 6, "O": 55, "Sn": 12, "Zn": 25}, "density_g_per_cm3": 5.674, "youngs_modulus_gpa": 107.657, "mean_coordination": 4.814, "mean_bond_length_angstrom": 2.022, "formation_energy_ev_per_atom": -1.788, "static_dielectric_constant": 14.838, "refractive_index": 2.078, "bulk_modulus_gpa": 106.336, "shear_modulus_gpa": 40.434, "electronic_dielectric_constant": 4.099, "hse06_gap_between_levels_at_gamma_ev": 2.338, "failures": [], "structure_from_the_learned_potential": {"cubic_cell_side_angstrom": 10.617, "positions_angstrom": {"Mg": [[3.071, 7.574, 8.842], [5.946, 9.193, 8.955], [8.142, 6.443, 7.804], [4.351, 8.249, 3.543], [4.741, 5.87, 5.411], [8.146, 3.28, 8.767]], "O": [[7.782, 8.552, 4.963], [8.816, 4.594, 7.384], [9.754, 6.996, 10.08], [3.427, 9.771, 1.891], [5.51, 1.704, 1.797], [9.587, 0.591, 0.573], [5.676, 6.884, 4.036], [6.555, 5.881, 6.663], [8.855, 8.155, 2.271], [1.898, 1.548, 0.343], [9.729, 7.447, 7.312], [3.7, 9.984, 4.605], [9.556, 1.835, 8.455], [3.979, 4.26, 1.58], [1.288, 4.973, 6.274], [6.135, 4.552, 10.347], [1.549, 4.584, 0.811], [1.787, 8.422, 7.261], [6.051, 9.239, 2.745], [8.675, 2.89, 4.912], [0.582, 2.264, 5.706], [4.351, 6.916, 10.085], [1.459, 6.393, 8.972], [9.222, 4.136, 10.389], [7.451, 1.993, 10.154], [0.285, 7.823, 4.696], [6.948, 6.486, 1.483], [4.365, 0.304, 7.027], [3.436, 2.887, 6.387], [1.93, 8.822, 9.996], [3.375, 7.435, 5.257], [8.452, 5.616, 4.365], [6.65, 2.992, 7.331], [7.048, 7.433, 9.086], [6.158, 1.115, 4.976], [0.828, 4.616, 3.646], [3.009, 2.085, 3.775], [7.284, 9.709, 0.206], [7.948, 3.577, 2.291], [4.658, 10.324, 10.049], [4.066, 5.436, 7.467], [0.574, 10.411, 3.19], [9.931, 9.817, 8.662], [1.727, 0.754, 8.386], [5.92, 3.862, 4.52], [3.759, 6.89, 2.107], [3.367, 4.859, 4.145], [10.372, 2.377, 2.674], [9.777, 10.598, 5.839], [8.272, 0.58, 3.316], [1.166, 7.133, 1.887], [4.61, 8.277, 7.815], [0.928, 3.809, 8.795], [4.1, 2.808, 9.352], [7.178, 10.407, 8.021]], "Sn": [[0.226, 5.257, 10.13], [2.046, 3.53, 4.979], [5.318, 10.389, 1.292], [8.435, 0.336, 9.459], [5.067, 5.85, 0.9], [0.34, 8.162, 8.839], [9.921, 1.309, 4.302], [2.227, 5.515, 2.513], [9.542, 8.648, 5.8], [7.453, 4.305, 5.781], [7.481, 7.135, 3.451], [3.532, 9.137, 6.403]], "Zn": [[0.126, 8.38, 2.868], [2.521, 0.188, 3.294], [9.54, 4.193, 3.432], [4.924, 3.73, 7.706], [2.723, 10.611, 9.991], [7.735, 4.78, 0.827], [0.149, 0.626, 7.342], [2.346, 4.839, 7.928], [1.578, 6.832, 5.742], [7.969, 7.705, 0.169], [0.62, 2.006, 9.513], [4.542, 3.348, 3.231], [6.862, 10.135, 4.291], [8.485, 10.022, 1.808], [2.612, 8.171, 1.061], [0.637, 1.003, 1.627], [3.316, 1.66, 7.937], [7.022, 2.345, 3.572], [10.462, 3.737, 6.975], [8.815, 2.332, 1.131], [4.241, 1.324, 5.225], [5.658, 2.61, 10.611], [5.491, 6.484, 8.35], [6.4, 1.076, 6.908], [2.893, 3.232, 0.235]]}}, "structure_relaxed_by_dft": {"cubic_cell_side_angstrom": 10.613, "positions_angstrom": {"Mg": [[3.068, 7.576, 8.848], [5.947, 9.187, 8.948], [8.125, 6.435, 7.785], [4.344, 8.254, 3.537], [4.727, 5.876, 5.413], [8.143, 3.276, 8.771]], "O": [[7.776, 8.539, 4.969], [8.808, 4.59, 7.395], [9.764, 7.002, 10.106], [3.432, 9.769, 1.911], [5.508, 1.706, 1.808], [9.592, 0.568, 0.564], [5.663, 6.889, 4.039], [6.541, 5.872, 6.655], [8.843, 8.149, 2.271], [1.913, 1.548, 0.339], [9.724, 7.424, 7.321], [3.705, 9.99, 4.61], [9.556, 1.837, 8.451], [3.987, 4.255, 1.579], [1.276, 4.961, 6.266], [6.143, 4.546, 10.34], [1.569, 4.608, 0.8], [1.776, 8.429, 7.26], [6.05, 9.231, 2.746], [8.691, 2.892, 4.918], [0.595, 2.245, 5.7], [4.365, 6.891, 10.049], [1.458, 6.391, 8.96], [9.227, 4.123, 10.397], [7.458, 1.988, 10.158], [0.281, 7.837, 4.712], [6.934, 6.484, 1.487], [4.362, 0.305, 7.034], [3.442, 2.892, 6.382], [1.922, 8.819, 10.003], [3.362, 7.443, 5.247], [8.443, 5.617, 4.367], [6.649, 2.993, 7.339], [7.055, 7.434, 9.072], [6.156, 1.112, 4.977], [0.829, 4.605, 3.631], [3.009, 2.091, 3.77], [7.274, 9.7, 0.205], [7.946, 3.574, 2.293], [4.662, 10.313, 10.051], [4.054, 5.436, 7.444], [0.577, 10.413, 3.191], [9.92, 9.806, 8.633], [1.724, 0.75, 8.376], [5.924, 3.852, 4.511], [3.765, 6.896, 2.086], [3.366, 4.867, 4.146], [10.366, 2.371, 2.652], [9.766, 10.593, 5.826], [8.265, 0.579, 3.315], [1.165, 7.139, 1.921], [4.602, 8.278, 7.812], [0.928, 3.807, 8.788], [4.099, 2.813, 9.345], [7.182, 10.397, 8.014]], "Sn": [[0.229, 5.254, 10.119], [2.048, 3.531, 4.974], [5.317, 10.384, 1.299], [8.438, 0.33, 9.452], [5.066, 5.843, 0.889], [0.339, 8.157, 8.84], [9.92, 1.309, 4.29], [2.234, 5.52, 2.516], [9.53, 8.646, 5.824], [7.451, 4.293, 5.778], [7.471, 7.129, 3.45], [3.52, 9.136, 6.404]], "Zn": [[0.108, 8.388, 2.884], [2.519, 0.201, 3.306], [9.536, 4.2, 3.43], [4.924, 3.74, 7.705], [2.729, 10.607, 9.976], [7.74, 4.785, 0.835], [0.15, 0.63, 7.32], [2.339, 4.84, 7.917], [1.568, 6.824, 5.743], [7.97, 7.698, 0.172], [0.629, 2.006, 9.505], [4.551, 3.339, 3.222], [6.858, 10.122, 4.307], [8.473, 10.018, 1.806], [2.585, 8.189, 1.083], [0.645, 0.993, 1.61], [3.303, 1.67, 7.928], [7.014, 2.322, 3.552], [10.448, 3.717, 6.969], [8.834, 2.339, 1.122], [4.241, 1.327, 5.232], [5.662, 2.606, 10.597], [5.486, 6.478, 8.342], [6.381, 1.079, 6.921], [2.901, 3.24, 0.236]]}}, "run_times": ["r²SCAN response to a field in our DFT code, 4 runs (98 to 101 atoms): 28 to 33 s each on one H100."]}